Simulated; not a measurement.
{"formula": "Y6SnSe2S3", "space_group": "C2/m", "property": "relaxed structure and formation energy", "method": {"name": "r²SCAN", "program": "dft", "known_error": "On compounds other than oxides and halides in our tests, it missed measured formation enthalpies by 0.06 eV per atom and volumes by 1.6% on average. Its competing phases and elements may have used any of our builds. Put on one zero, their energies agreed within 0.13 meV per atom in nine of ten, but about one magnetic run in fifty ended in another state."}, "notes": ["A learned potential took the relaxation's first steps, and DFT finished it. No distortion of lower symmetry was looked for, except any that an order of spins or orbitals brings, so the crystal may be unstable against one.", "The values with spin–orbit coupling rest on a further run, with no atom moved. All the others leave it out.", "The hull is built from a list of measured and predicted phases of these elements, in the same method. Most of those were relaxed by a learned potential and then loosely by DFT, which in a few left the potential's cell as it was.", "In our tests the cohesive energies of 22 transition metals missed by 0.4 eV per atom on average, and a compound carries its elements' errors in proportion.", "The states at the Fermi level are averaged over about 0.1 eV.", "A label such as Y1 counts that element's sites, in the structure's order.", "Our list of phases has no other structure of this formula, so none was compared."], "structure": {"cell": {"a": 17.712, "b": 4.03, "c": 8.15, "beta": 103.65}, "sites": [["Y", "4i", 0.1611, 0, 0.5941], ["Y", "4i", 0.1715, 0, 0.0704], ["Y", "4i", 0.4969, 0, 0.2646], ["Sn", "2a", 0, 0, 0], ["Se", "4i", 0.3301, 0, 0.6624], ["S", "2c", 0, 0, 0.5], ["S", "4i", 0.3328, 0, 0.1702]], "relaxed_in": "r²SCAN", "before_relaxation": {"source": "a calculated one from the Alexandria database", "space_group": "C2/m", "cell": {"a": 17.781, "b": 4.02, "c": 8.204, "beta": 103.94}, "sites": [["Y", "4i", 0.1612, 0, 0.5941], ["Y", "4i", 0.1724, 0, 0.0696], ["Y", "4i", 0.4966, 0, 0.2665], ["Sn", "2a", 0, 0, 0], ["Se", "4i", 0.3304, 0, 0.6634], ["S", "2c", 0, 0, 0.5], ["S", "4i", 0.3333, 0, 0.171]]}}, "values": {"formation_energy_eV_per_atom": -1.941, "energy_above_hull_meV_per_atom": 38, "cohesive_energy_eV_per_atom": 5.43, "band_gap_eV": 0.0, "states_at_fermi_level_per_eV_per_atom": 0.31, "unenhanced_sommerfeld_coefficient_mJ_per_K2_per_mol_of_atoms": 0.73, "density_g_per_cm3": 5.32, "volume_Å3_per_atom": 23.56, "magnetic_order": "none", "formation_energy_with_spin_orbit_eV_per_atom": -1.942, "band_gap_with_spin_orbit_eV": 0.0, "states_at_fermi_level_with_spin_orbit_per_eV_per_atom": 0.31, "dimensions_of_bonding": 3, "is_polar": false, "nearest_neighbours_Å": {"Y–S": 2.77, "Y–Se": 2.91, "Y–Sn": 2.95}, "neighbours": {"Y1": "3 S at 2.77 Å and 3 Se (1 at 2.91 and 2 at 2.93 Å) [YS₃Se₃ octahedron, angles 85 to 94°]", "Y2": "3 S (1 at 2.78 and 2 at 2.80 Å), 1 Sn at 2.95 Å and 2 Se at 2.97 Å", "Y3": "3 S (2 at 2.77 and 1 at 2.83 Å), 2 Sn at 2.96 Å and 1 Se at 2.98 Å [YS₃Se, with angles of 91, 92, 93 and 176°]", "Sn": "6 Y (2 at 2.95 and 4 at 2.96 Å) [octahedron, angles 86 to 94°]", "Se": "6 Y at 2.91 to 2.98 Å", "S1 and S2": "6 Y at 2.77 to 2.83 Å"}, "shortest_distances_of_other_pairs_Å": {"Y–Y": 3.81}, "lowest_mixture_of_other_formulas": [{"formula": "YS", "space_group": "Fm-3m", "share_of_atoms": 0.444, "formation_energy_eV_per_atom": -2.264, "structure_is_from": "the Materials Project"}, {"formula": "Y5Se6", "space_group": "C2/m", "share_of_atoms": 0.306, "formation_energy_eV_per_atom": -2.145, "structure_is_from": "Alexandria"}, {"formula": "Y5Sn3S", "space_group": "P6_3/mcm", "share_of_atoms": 0.25, "formation_energy_eV_per_atom": -1.273, "structure_is_by_analogy": true}], "energy_above_that_mixture_meV_per_atom": 38}, "notes_on_the_results": {"notes": ["Through its 3 Se and 3 S, Y1 shares edges with 12 Y, and corners with 6 Y (Y–S/Se–Y 177 to 180°). Through its 2 Se and 3 S, Y2 shares edges with 8 Y, and corners with 9 Y (Y–S/Se–Y 92 to 179°). Through its 1 Se and 3 S, Y3 shares edges with 5 Y, and corners with 10 Y (Y–S/Se–Y 92 to 180°). That count leaves out Sn.", "The formation energy is relative to hcp Y (ferromagnetic in r²SCAN, unlike the real metal; the moments lower that metal by about 40 meV per Y atom), grey Sn, trigonal Se and orthorhombic S₈.", "No lower state came from starting with parallel spins."]}, "run_times": {"relaxation_and_ground_state": ["The learned potential PET-MAD, first guess at the structure, which DFT may not use (12 atoms): 14 s on 4 vCPUs (AMD EPYC).", "r²SCAN single point, 2 runs (12 atoms): 12 s (135 k-points, light settings) and 14 s (36 k-points, spin-polarised) on 4 vCPUs (AMD EPYC).", "r²SCAN single point, 3 runs (12 atoms): from 9 s (288 k-points) to 11 s (135 k-points, spin-polarised, light settings) on 16 vCPUs (AMD EPYC), summing to 30 s.", "r²SCAN relaxation (12 atoms, 160 k-points, 5 steps): 13 s on 16 vCPUs (AMD EPYC).", "r²SCAN single point with band energies (12 atoms, 160 k-points, bands at 225 k-points): 16 s on 16 vCPUs (AMD EPYC).", "r²SCAN single point with density of states (12 atoms, 80 k-points, 640-point k-mesh for the density of states): 15 s on 16 vCPUs (AMD EPYC).", "r²SCAN+SOC single point with density of states (12 atoms, 80 k-points, 640-point k-mesh for the density of states): 43 s on 16 vCPUs (AMD EPYC).", "Together these used 34 vCPU-minutes."]}}